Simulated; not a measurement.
{"formula": "AgPa2NbO8", "space_group": "I-4", "property": "effective masses", "method": {"name": "r²SCAN without spin–orbit coupling or phonons, as the bare bands' conductivity masses, averaged over each edge's carriers at 300 K", "program": "Our DFT code and BoltzTraP2 26.3.1"}, "notes": ["A carrier's mass is the harmonic mean over directions.", "The distance to the next band is the least at one k-point, among the states within 0.1 eV of the edge.", "Values are capped at 50 mₑ. A heavier mass is only rough, and the interpolation's noise can make it far too light.", "In reality an actinide's 5f bands are much changed by spin–orbit coupling and by correlation, which are left out, so the figures for any edge that is made of them are only a rough guide.", "Coordinates of k are in the reciprocal axes of the conventional cell.", "The remaining notes are on the crystal's structure and ground state.", "Few compounds of Pa have been made, so a missing competing phase is likelier than usual.", "Where empty 5f levels set the gap, that in r²SCAN can be far narrower than a hybrid functional's, and we haven't tested it against measurement.", "With spin–orbit coupling a gap in r²SCAN is usually too narrow, so it needn't be nearer the real one than the gap without."], "caution": "Some of these results are doubtful; see the notes after them.", "structure": {"cell": {"a": 5.385, "c": 10.89}, "sites": [["Ag", "2a", 0, 0, 0], ["Pa", "2b", 0, 0, 0.5], ["Pa", "2c", 0, 0.5, 0.25], ["Nb", "2d", 0, 0.5, 0.75], ["O", "8g", 0.1837, 0.2835, 0.3924], ["O", "8g", 0.1906, 0.2774, 0.6562]], "relaxed_in": "r²SCAN", "starting_structure": "a calculated one from the Alexandria database"}, "values": {"electron_mass_mₑ": 6.2, "electron_masses_by_direction_mₑ": {"in the ab plane": 4.3, "along c": "over 50"}, "electron_density_of_states_mass_mₑ": 14, "effective_density_of_conduction_states_at_300_K_per_cm3": 1.4e+21, "conduction_bottom_at": "near k = (0.44, 0.04, 0.03)", "distance_to_the_next_conduction_band_eV": 0.02, "hole_mass_mₑ": 4.4, "hole_masses_by_direction_mₑ": {"in the ab plane": 3.8, "along c": 6.3}, "hole_density_of_states_mass_mₑ": 4.2, "effective_density_of_valence_states_at_300_K_per_cm3": 2.1e+20, "valence_top_at": "zone-boundary point k = (0, 0, 1)", "distance_to_the_next_valence_band_eV": 0.24}, "ground_state": {"method": "r²SCAN", "program": "our DFT code", "energy_above_hull_meV_per_atom": 37, "magnetic_order": "none"}, "repeats": [{"of": "a calculation of effective masses", "report": ["Carrier masses, on the structure that our DFT code relaxed, by BoltzTraP2 on VASP's bands in r²SCAN without spin–orbit coupling, whose gap is 2.13 eV. They are averaged over the carriers in all of a band edge's valleys at 300 K, with one relaxation time. Below, k is in the reciprocal axes of the conventional cell.", "Electrons, whose edge lies at a point near k = (0.44, 0.04, 0.03): 4.26 mₑ in the ab plane and 55 along c, with a harmonic mean of 6.16. Their density-of-states mass, with all bands and valleys, is 14.5 mₑ. At the edge's own wavevector, the next band lies 0.26 eV higher. Among the states within 0.1 eV of the edge, that vertical distance falls to about 0.03 eV.", "Holes, whose edge lies at the zone-boundary point k = (0, 0, 1): 3.83 mₑ in the ab plane and 6.17 along c, with a harmonic mean of 4.39. Their density-of-states mass, with all bands and valleys, is 4.21 mₑ. At the edge's own wavevector, the next band lies 0.43 eV lower. Among the states within 0.1 eV of the edge, that vertical distance falls to about 0.24 eV.", "A mass over 50 mₑ is only rough, and the interpolation's noise can make it far too light.", "Each run chooses its own uniform k-mesh, which here has 432 points, so part of any difference from another run may be the mesh's.", "In reality an actinide's 5f bands are much changed by spin–orbit coupling and by correlation, which are left out, so the figures for any edge that is made of them are only a rough guide."], "run_times": {"this_calculation": ["BoltzTraP2, band interpolation and Boltzmann transport (12 atoms, 10 bands, 331 irreducible k-points): 5 s on 4 vCPUs (AMD EPYC)."]}}], "notes_on_the_results": {"notes": ["Electrons, whose edge lies at a point near k = (0.44, 0.04, 0.03): 4.31 mₑ in the ab plane and 54 along c, with a harmonic mean of 6.21. Their density-of-states mass, with all bands and valleys, is 14.3 mₑ. At the edge's own wavevector, the next band lies 0.25 eV higher. Among the states within 0.1 eV of the edge, that vertical distance falls to about 0.02 eV."], "on_the_method": {"known_error": "We have no test on bands as narrow as its electrons' and holes', whose masses depend strongly on the functional, and whose real carriers often hop as small polarons."}}, "run_times": {"this_property": ["Our DFT code, r²SCAN single point with band energies, 2 runs (12 atoms, 75 k-points): 19 s (bands at 1 k-point) and 38 s (bands at 67 k-points) on 4 vCPUs (Intel Xeon).", "Our DFT code, r²SCAN single point with band energies, 3 runs (12 atoms, 75 k-points): from 9 s (bands at 297 k-points) to 23 s (bands at 320 k-points) on 16 vCPUs, summing to 42 s.", "BoltzTraP2, band interpolation and Boltzmann transport (12 atoms, 10 bands, 324 irreducible k-points): 9 s on 4 vCPUs (Intel Xeon).", "Together these used 16 vCPU-minutes."]}}